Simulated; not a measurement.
{"series": "Films of Ca2Pt2Cd (space group Immm) with diffuse faces", "what_changes": "the face and the current's direction", "about": "These values are gathered from the members' own records, and the series may have further members that aren't given here. A pair of members is compared in the methods that have both. The methods disagree on it if two put it in opposite orders, each by more than any stated margin, and it's otherwise too close to tell if one is within that margin. Signs are counted likewise. A percentage is null where the mean size is within the margin. Agreement between methods doesn't show that they're right.", "quantities": [{"quantity": "the resistivity at 10 nm and 295 K, in µΩ cm", "methods_and_checks": ["Plane-wave PAW DFT, on perfect crystals, each at its functional's own 0 K lattice. Each film or square line is a flawless single crystal at 295 K, with the bulk's bands, and with walls that are assumed to scatter every electron diffusely. Grain boundaries, liners, surface states and confinement are left out, so the narrowest widths only show that model's limit. It's solved in the relaxation-time approximation, in which each state takes the transport time of the nearest patch of the Fermi surface in the bulk's full Boltzmann solution for scattering by phonons. A mean is over 192 evenly spread orientations, as for long grains in series. This model passed its lab check on elemental metals' films. With diffuse faces the main method differed from 16 measured rises in resistivity of thin single-crystal films, of 6 elemental metals and nearly all from one laboratory, by 39% on average (12 too low), where our limit for passing is 50%, and gave about half of the one magnet's. It differed from 12 less certain values by a factor of 1.5 on average. An earlier study of this model missed a stricter limit on more films. Lines are unchecked. No compound has a firm check. The indices count a conventional cell whose a, b and c are 4.44, 5.88 and 8.53 Å."], "members": [{"member": "(001), with the current along [100]", "r²SCAN": 11.6, "PBEsol": 11.3, "RPBE": 12.1, "r²SCAN with spin–orbit coupling": 12.6}, {"member": "(001), with the current at right angles to [100]", "r²SCAN": 14.8, "PBEsol": 15.1, "RPBE": 14.1, "r²SCAN with spin–orbit coupling": 20.1}, {"member": "(100), with the current along [010]", "r²SCAN": 15.7, "PBEsol": 16.1, "RPBE": 15.0, "r²SCAN with spin–orbit coupling": 21.3}, {"member": "(100), with the current at right angles to [010]", "r²SCAN": 19.4, "PBEsol": 18.8, "RPBE": 18.9, "r²SCAN with spin–orbit coupling": 20.7}, {"member": "(010), with the current along [100]", "r²SCAN": 14.4, "PBEsol": 14.0, "RPBE": 15.4, "r²SCAN with spin–orbit coupling": 15.4}, {"member": "(010), with the current at right angles to [100]", "r²SCAN": 23.9, "PBEsol": 22.6, "RPBE": 23.7, "r²SCAN with spin–orbit coupling": 25.3}, {"member": "(110), with the current along [1-11]", "r²SCAN": 21.1, "PBEsol": 20.5, "RPBE": 20.7, "r²SCAN with spin–orbit coupling": 23.4}, {"member": "(110), with the current at right angles to [1-11]", "r²SCAN": 20.5, "PBEsol": 19.9, "RPBE": 20.1, "r²SCAN with spin–orbit coupling": 23.0}, {"member": "(101), with the current along [11-1]", "r²SCAN": 22.0, "PBEsol": 21.5, "RPBE": 21.8, "r²SCAN with spin–orbit coupling": 24.8}, {"member": "(101), with the current at right angles to [11-1]", "r²SCAN": 18.5, "PBEsol": 18.5, "RPBE": 17.9, "r²SCAN with spin–orbit coupling": 23.5}, {"member": "(011), with the current along [100]", "r²SCAN": 13.9, "PBEsol": 13.7, "RPBE": 14.7, "r²SCAN with spin–orbit coupling": 15.0}, {"member": "(011), with the current at right angles to [100]", "r²SCAN": 23.1, "PBEsol": 22.5, "RPBE": 22.7, "r²SCAN with spin–orbit coupling": 24.7}, {"member": "(111), with the current along [1-10]", "r²SCAN": 18.0, "PBEsol": 17.8, "RPBE": 17.7, "r²SCAN with spin–orbit coupling": 21.0}, {"member": "(111), with the current at right angles to [1-10]", "r²SCAN": 22.8, "PBEsol": 21.9, "RPBE": 22.6, "r²SCAN with spin–orbit coupling": 24.1}], "agreement": {"margin": 0.2, "all methods": {"on_each_member's_sign": {"agree": 14, "disagree": 0}, "on_each_pair's_order": {"agree": 77, "disagree": 9, "too_close_to_tell": 5}}, "PBEsol against r²SCAN": {"on_each_member's_sign": {"agree": 14, "disagree": 0}, "on_each_pair's_order": {"agree": 90, "disagree": 0, "too_close_to_tell": 1}, "mean_difference": -0.393, "mean_absolute_difference_as_percent_of_the_mean_size": 2.7, "mean_absolute_difference_in_changes_between_members_as_percent_of_their_mean_size": 11.0}, "RPBE against r²SCAN": {"on_each_member's_sign": {"agree": 14, "disagree": 0}, "on_each_pair's_order": {"agree": 86, "disagree": 3, "too_close_to_tell": 2}, "mean_difference": -0.164, "mean_absolute_difference_as_percent_of_the_mean_size": 2.7, "mean_absolute_difference_in_changes_between_members_as_percent_of_their_mean_size": 12.4}, "r²SCAN with spin–orbit coupling against r²SCAN": {"on_each_member's_sign": {"agree": 14, "disagree": 0}, "on_each_pair's_order": {"agree": 83, "disagree": 6, "too_close_to_tell": 2}, "mean_difference": 2.51, "mean_absolute_difference_as_percent_of_the_mean_size": 13.6, "mean_absolute_difference_in_changes_between_members_as_percent_of_their_mean_size": 39.2}}}]}